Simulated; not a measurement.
{"formula": "Ni2FeO2(BO3)", "space_group": "Pbam", "property": "surface energy and band edges", "of": {"face": "(2 0 1)", "termination": "half a plane of Ni, with 5 O at 0.71 Å beneath it as cut"}, "method": {"name": "r²SCAN+U (U = 2.4 eV on Ni and 2.5 eV on Fe) on a slab", "program": "dft", "known_error": "Magnets with a gap are untested, and on ten faces of other crystals ionisation energies were on average 0.8 eV too low in r²SCAN and 0.4 eV off in HSE06, and up to 1.7 and 1.1 too low. No slab in those tests had a U."}, "notes": ["The slab was started in the crystal's magnetic order, and no other was tried at the face.", "The band edges are the crystal's own, and leave out the face's states in the gap.", "The moments are sizes, for each element's outermost atoms, however deep those lie. Each is within a sphere whose radius is about 0.4 of its atom's shortest bond, so a change in that bond at the face changes the value by that alone.", "The cut leaves half of one plane on each side, and a face that ends in a whole plane can have very different values.", "The cut breaks 13.3 Ni–O (2.07 to 2.13 Å) and 5.9 Fe–O (1.97 to 2.06 Å) bonds per nm², for the two new faces together.", "With a U, the d or f electrons at a face may have several states, and no other was sought.", "The slab is bare and stoichiometric. A learned potential (PET-OMat) chose its cut and starting positions, from which r²SCAN+U relaxed it, with its middle held. A reconstruction may have been missed.", "The remaining notes are on the crystal's structure and ground state.", "In our tests on oxides, the gap in r²SCAN with a U missed measured ones by 0.5 eV on average, and was about as often too wide as too narrow.", "r²SCAN+U can choose the wrong magnetic order, or give one to a crystal that really has none."], "structure": {"cell": {"a": 9.234, "b": 12.253, "c": 3.001}, "sites": [["Ni", "2a", 0, 0, 0], ["Ni", "2d", 0, 0.5, 0.5], ["Ni", "4g", -0.0004, 0.2827, 0], ["Fe", "4h", 0.2385, 0.8857, 0.5], ["B", "4h", 0.2264, 0.14, 0.5], ["O", "4g", 0.1063, 0.8558, 0], ["O", "4g", 0.1168, 0.4235, 0], ["O", "4h", 0.1247, 0.641, 0.5], ["O", "4h", 0.1513, 0.2376, 0.5], ["O", "4h", 0.1502, 0.0426, 0.5]], "relaxed_in": "r²SCAN+U (U = 2.4 eV on Ni and 2.5 eV on Fe)", "starting_structure": "a measured one from the Crystallography Open Database", "slab": {"atoms": 252, "thickness_A": 17.6, "surface_cell": {"a": 11.01, "b": 12.25, "gamma": 90.0}}}, "values": {"surface_energy_J_per_m2": 1.16, "ionisation_energy_eV": 5.93, "electron_affinity_eV": 4.09, "gap_at_face_eV": 1.39, "filled_surface_states_above_valence_top_eV": 0.45, "tensile_surface_stress_averaged_over_directions_N_per_m": 0.8, "outer_atoms_move_out_from_slab_middle_A": {"Ni": -0.35}, "moment_within_spheres_of_topmost_atoms_μB": {"Ni": 1.52, "Fe": 3.79}, "their_moment_within_spheres_in_the_crystal_μB": {"Ni": 1.65, "Fe": 3.96}}, "ground_state": {"method": "r²SCAN+U", "program": "dft", "energy_above_hull_meV_per_atom": 0, "magnetic_order": "ferrimagnetic"}, "notes_on_the_results": {"notes": ["HSE06 wasn't run on this slab, and so gives no band edges, but it gives the crystal a gap of 2.77 eV."]}, "run_times": {"this_property": ["The learned potential PET-OMat, first guess at the structure, which DFT may not use (36 atoms): 13 s on 4 vCPUs (AMD EPYC).", "The learned potential PET-OMat, screening and relaxations of candidate slabs, 6 runs: from 9 s (at most 96 atoms) to 12 min (at most 200 atoms, 9 faces) on 16 vCPUs, summing to 23 min.", "r²SCAN+U single point, 6 runs (spin-polarised, cell with vacuum): from 37 s (144 atoms, 2 k-points) to 16 min (216 atoms, 9 k-points) on 16 vCPUs, summing to 40 min.", "r²SCAN+U single point (252 atoms, 25 k-points, spin-polarised, cell with vacuum): 26 min on 32 vCPUs (AMD EPYC).", "r²SCAN+U single point, 3 runs (36 atoms, spin-polarised): from 60 s (40 k-points) to 2.9 min (117 k-points) on 4 vCPUs, summing to 5.0 min.", "r²SCAN+U single point, 4 runs (spin-polarised): from 2.7 min (36 atoms, 650 k-points) to 6.5 min (180 atoms, 4 k-points, cell with vacuum) on 16 vCPUs (AMD EPYC), summing to 18 min.", "r²SCAN+U relaxation in a fixed cell, 2 runs (4 k-points, spin-polarised, cell with vacuum, 5 steps): 4.3 min (180 atoms) and 5.1 min (144 atoms) on 16 vCPUs (Intel Xeon 6975P-C).", "r²SCAN+U relaxation in a fixed cell (144 atoms, 4 k-points, spin-polarised, cell with vacuum, 8 steps): 21 s on one H100 GPU.", "r²SCAN+U relaxation in a fixed cell, 3 runs (spin-polarised, cell with vacuum, 5 steps): from 5.4 min (216 atoms, 4 k-points) to 9.2 min (252 atoms, 4 k-points) on 16 vCPUs (AMD EPYC), summing to 24 min.", "r²SCAN+U single point with band energies, 3 runs (spin-polarised, cell with vacuum): from 10 min (216 atoms, 6 k-points, bands at 12 k-points) to 21 min (252 atoms, 4 k-points, bands at 12 k-points) on 16 vCPUs (AMD EPYC), summing to 46 min.", "r²SCAN+U single point with band energies (36 atoms, 24 k-points, bands at 1 k-point, spin-polarised): 32 s on 4 vCPUs (AMD EPYC).", "HSE06 single point with band energies (36 atoms, 24 k-points, bands at 2 k-points, spin-polarised): 70 s on 16 vCPUs (AMD EPYC).", "HSE06 single point (144 atoms, 4 k-points, spin-polarised, cell with vacuum): 17 min on 32 vCPUs (Intel Xeon).", "HSE06 single point (144 atoms, 2 k-points, spin-polarised, cell with vacuum): 9.4 min on 16 vCPUs (AMD EPYC).", "Together these used 68 vCPU-hours and 21 s of an H100.", "These runs were for 4 cuts of its faces together."]}}